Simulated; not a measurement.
{"material": "amorphous Ge₂₃Sb₁₈Se₄₁Te₁₈", "nominal_atomic_percent": {"Ge": 23.0, "Sb": 18.0, "Se": 41.0, "Te": 18.0}, "how_its_cells_were_made": "A learned potential (a NEP) cooled 6 melts of about 100 atoms (starting temperature 1200 K) at 0.7 K/ps, under 0.3 GPa, and another, PET-MAD, annealed them. VASP, in r²SCAN+rVV10 without spin, then relaxed each glass's atoms and volume at 0 K. The melts were cooled under a load, which was chosen to bring six trial glasses near their measured densities. So fast a quench leaves more disorder than a real glass has, and the composition may really crystallise or unmix.", "cells": 6, "density": {"method": "The volume that VASP's r²SCAN+rVV10 gave after the learned potential's quench.", "known_error": "It was about 4% under the measured density in 32 chalcogenide glasses and films.", "g_per_cm3": 5.07}, "thermal_conductivity": {"method": "Calculated by the harmonic theory of Allen and Feldman, in r²SCAN+rVV10 without spin, by our plane-wave PAW DFT code. That relaxed each cell's atoms again at its volume, to 0.003 eV/Å, and found its force constants by perturbation theory, at 300 eV and Γ. They were interpolated to 4×4×4 wavevectors, with the long-ranged forces of the Born charges. Those forces are left out in cell 4, where the filled and empty levels at that k-point, which may be a defect's, lie within 0.5 eV, and the levels there are smeared by 0.05 eV. A mode's diffusivity sums its couplings to the others by the heat flux, and we gave that sum's delta function a Gaussian's standard deviation of 0.34 to 0.35 meV, which is four spacings of the lower half of the modes. The modes have Bose–Einstein statistics, and the structure is frozen at every temperature. Anharmonicity, the long free paths of sound waves, any electrons' heat and a film's interfaces are left out.", "known_error": "It usually reads low, and it failed its check on changes. For about 35 chalcogenide glasses and films at room temperature, it gave a median of about 0.75 of the measured value, and 0.6 to 1.15 for eight in ten. Most bulk selenides read about 0.7, as did Ge₂Sb₂Te₅, the best-measured film, while one laboratory's films and two Te-rich glasses mostly read high. It followed the changes among bulk Ge–Ga–Se glasses, but among like tellurides it did worse than assuming none. Other temperatures are unchecked, and many such glasses soften or crystallise below 600 K.", "numerical_tests": "In tests on about ten chalcogenide cells, another k-point moved the value at 300 K by up to 4%, and the recommended 500 eV by about 1% at most. Leaving out the Born charges' forces lowered it by 2 to 6%. VASP's force constants, with our own sum, gave 7% more in one cell. Twice the atoms moved GeSe₂'s by −1 ± 3%.", "cautions": ["Some of these results are doubtful; see the notes after them."], "at_300_k_w_per_m_k": 0.155, "its_standard_error_over_the_cells": 0.003, "by_cell_at_300_k_w_per_m_k": {"1": 0.164, "2": 0.151, "3": 0.149, "4": 0.151, "5": 0.162, "6": 0.153}, "thermal_diffusivity_at_300_k_mm2_per_s": 0.12, "by_temperature_w_per_m_k": {"100 K": 0.142, "150 K": 0.15, "200 K": 0.153, "250 K": 0.154, "300 K": 0.155, "400 K": 0.156, "500 K": 0.156, "600 K": 0.156}, "notes_on_the_results": {"cautions": ["In cells 3 and 4, some interpolated modes away from Γ are imaginary, and are left out.", "Cell 4: It had an imaginary mode of 4.5 cm⁻¹ at Γ, and was pushed along that and relaxed again."]}}, "minimum_thermal_conductivity": {"method": "Cahill and Pohl's formula, for comparison, with the speeds of sound from Voigt's averages of VASP's r²SCAN+rVV10 elastic constants. For those a learned potential proposed how the ions follow a strain.", "known_error": "It reads high. For about 35 chalcogenides, the value at 300 K was a median 1.3 times the measured one, and 1.1 to 2.1 for eight in ten. Such cells' Young's moduli average about 14% under the measured ones, so the speeds are probably a little low.", "longitudinal_and_transverse_speeds_km_per_s": [2.36, 1.29], "at_300_k_w_per_m_k": 0.28, "at_high_temperature_w_per_m_k": 0.28}, "thermodynamics": {"method": "Our harmonic sums over the same r²SCAN+rVV10 modes of our DFT code, at constant volume.", "known_error": "They weren't checked against measurements. They leave out anharmonicity, expansion, the glass transition and the configurational entropy.", "heat_capacity_j_per_g_k": {"100 K": 0.199, "150 K": 0.229, "200 K": 0.243, "250 K": 0.251, "300 K": 0.255, "400 K": 0.259, "500 K": 0.261, "600 K": 0.263}, "vibrational_entropy_at_300_k_j_per_k_and_mole_of_atoms": 44.0, "zero_point_energy_mev_per_atom": 23.2}, "vibrations": {"method": "Our sums over the same harmonic r²SCAN+rVV10 modes and Allen–Feldman diffusivities of our DFT code, with the cells pooled. A participation ratio is 1 where all atoms share a mode's energy equally.", "known_error": "They weren't checked against measurements. In four cells of various glasses, VASP's wavenumbers agreed within about 5 cm⁻¹ (root mean square). So small a cell describes the lowest band poorly, and overstates a localised mode's participation ratio.", "columns": ["per cent of the modes", "their mean diffusivity in mm²/s", "per cent of the conductivity at 300 K", "their mean participation ratio at Γ", "per cent of the infrared intensity at Γ, by the Born charges of cells 1, 2, 3, 5 and 6"], "by_wavenumber_per_cm": {"0 to 20": [2.4, 0.535, 11.1, 0.38, 0.3], "20 to 40": [9.4, 0.29, 23.6, 0.47, 2.4], "40 to 60": [12.5, 0.203, 21.9, 0.47, 5.1], "60 to 80": [12.8, 0.152, 16.8, 0.45, 7.3], "80 to 100": [11.2, 0.114, 10.9, 0.41, 8.6], "100 to 120": [7.7, 0.081, 5.3, 0.32, 7.9], "120 to 140": [5.2, 0.049, 2.1, 0.17, 8.6], "140 to 160": [5.7, 0.04, 1.9, 0.17, 9.6], "160 to 180": [7.1, 0.04, 2.3, 0.18, 10.6], "180 to 200": [6.8, 0.032, 1.8, 0.14, 9.5], "200 to 220": [4.8, 0.02, 0.8, 0.11, 6.5], "220 to 240": [4.0, 0.013, 0.4, 0.07, 6.4], "240 to 260": [3.9, 0.017, 0.5, 0.08, 6.8], "260 to 280": [3.4, 0.013, 0.3, 0.06, 5.8], "280 to 300": [2.5, 0.009, 0.2, 0.05, 3.5], "300 to 320": [0.7, 0.004, 0.0, 0.04, 1.0]}}, "dielectric_response": {"method": "Perturbation theory in r²SCAN+rVV10 by our DFT code, on one shifted k-point, with the ions' part from the harmonic modes at Γ. One soft mode can dominate that part in a cell, so these are medians over cells 1, 2, 3, 5 and 6.", "known_error": "These weren't checked against measurements, and defect levels in a quenched cell's gap can inflate them. In 99 chalcogenide cells the electronic constant was a median 6% above that of a method in VASP, and the static one 9%. In cells 1, 2, 3, 5 and 6, the program warned that the k-points may be too few for this response.", "electronic_dielectric_constant": 11.9, "static_dielectric_constant": 26.0, "mean_born_charges_e": {"Ge": 2.29, "Sb": 3.21, "Se": -1.97, "Te": -1.56}}, "run_times": ["r²SCAN+rVV10 relaxation, perturbation theory with a field and Allen–Feldman sums in our DFT code, 5 runs (100 atoms): 1,004 to 1,153 s each on 16 vCPUs (AMD EPYC).", "r²SCAN+rVV10 relaxation, perturbation theory and Allen–Feldman sums in our DFT code (100 atoms): 1,971 s on 16 vCPUs (AMD EPYC)."]}